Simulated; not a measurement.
{"formula": "HfSb", "space_group": "Cmcm", "property": "electric field gradients and quadrupole couplings", "method": {"name": "r²SCAN", "program": "dft", "known_error": "In our tests on 74 crystals, 83 quadrupole couplings of various elements lay typically 10% from the measured ones, and within 25% four times in five, though small ones can be far off."}, "notes": ["The gradients are for atoms at rest. Vzz is the tensor's principal value of largest size. A coupling is the size of eQVzz/h, for the isotope's tabulated quadrupole moment Q (Stone, IAEA, INDC(NDS)-0833, 2021). A site's number counts its element's sites in the structure's order.", "Spin–orbit coupling is left out, which can move the gradients at and beside Hf and Sb. In our tests it moved some heavy elements' by next to nothing, and Bi's in Bi₂Se₃ by over half."], "caution": "Some of these results are doubtful; see the notes after them.", "values": {"sites": {"Hf1": {"Vzz_1e21_V_per_m2": 3.49, "asymmetry": 0.74, "isotope": "177Hf", "quadrupole_coupling_size_MHz": 285, "highest_NQR_line_MHz": 57.5}, "Hf2": {"Vzz_1e21_V_per_m2": 6.23, "asymmetry": 0.98, "isotope": "177Hf", "quadrupole_coupling_size_MHz": 508, "highest_NQR_line_MHz": 97.5}, "Sb1": {"Vzz_1e21_V_per_m2": -2.36, "asymmetry": 0.5, "Vzz_axis": "along a", "isotope": "121Sb", "quadrupole_coupling_size_MHz": 30.9, "highest_NQR_line_MHz": 8.88}, "Sb2": {"Vzz_1e21_V_per_m2": -13.7, "asymmetry": 0.54, "Vzz_axis": "at 20° to its shortest bond (to Hf)", "isotope": "121Sb", "quadrupole_coupling_size_MHz": 180, "highest_NQR_line_MHz": 51.3}}}, "structure": {"cell": {"a": 3.79, "b": 10.405, "c": 13.959}, "sites": [["Hf", "4c", 0, 0.1162, 0.25], ["Hf", "8f", 0, 0.4289, 0.108], ["Sb", "4c", 0, 0.8281, 0.25], ["Sb", "8f", 0, 0.1419, 0.0491]], "relaxed_in": "r²SCAN", "starting_structure": "a calculated one from the Materials Project"}, "ground_state": {"method": "r²SCAN", "program": "dft", "energy_above_hull_meV_per_atom": 0, "magnetic_order": "none"}, "notes_on_the_results": {"notes": ["By Löwdin's projections, Sb1's p orbital along the axis of Vzz holds 1.23 electrons, and the two across it 1.24 each on average; Sb2's p orbital along the axis of Vzz holds 1.26 electrons, and the two across it 1.14 each on average. These counts move charge from anions to cations, so they compare only between sites with like neighbours, and to about 0.03 electron. In our tests an imbalance of under 0.2 electron followed the gradient poorly.", "At Hf1 and Hf2, a coarser mesh of k-points may change the gradient by up to a quarter, or by 0.04 × 10²¹ V/m² where it is small.", "Where the asymmetry is near 1, Vzz's sign and axis say little."]}, "run_times": {"this_property": ["r²SCAN single point with electric field gradients, 2 runs (12 atoms): 21 s (450 k-points) and 31 s (648 k-points) on 16 vCPUs (AMD EPYC).", "r²SCAN single point (12 atoms, 450 k-points): 27 s on 16 vCPUs (AMD EPYC).", "Together these used 21 vCPU-minutes."]}}